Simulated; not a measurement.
{"formula": "C8H24AlGe2P", "space_group": "P-1", "property": "relaxed structure and formation energy", "method": {"name": "r²SCAN+rVV10", "program": "dft", "known_error": "On molecular and organic crystals with hydrogen in our tests, none with a Hubbard U, it put 14 formation energies 0.1 eV per atom below their measured enthalpies, and made volumes 5% too small, on average. Its competing phases and elements may have used any of our builds. Put on one zero, their energies agreed within 0.13 meV per atom in nine of ten, but about one magnetic run in fifty ended in another state."}, "notes": ["The hull is built from a list of measured and predicted phases of these elements, in the same method. Most of those were relaxed by a learned potential and then loosely by DFT, which in a few left the potential's cell as it was.", "The formation energy leaves out zero-point energy, which matters with so much hydrogen.", "The cohesive energy is relative to free atoms, and not to free molecules.", "An organic compound can lie far above the hull and still keep, since its bonds change only over high barriers.", "The groups are judged by their atoms' distances, and leave out bonds to metals.", "A label such as Ge1 counts that element's sites, in the structure's order.", "In a crystal of molecules, the gap in r²SCAN+rVV10 was typically 35 to 45% narrower than by G₀W₀ in our tests."], "values": {"formation_energy_eV_per_atom": -0.174, "energy_above_hull_meV_per_atom": 81, "cohesive_energy_eV_per_atom": 3.87, "band_gap_eV": 4.16, "gap_is_direct": false, "least_direct_gap_eV": 4.28, "density_g_per_cm3": 1.5, "volume_Å3_per_atom": 9.94, "magnetic_order": "none", "covalent_groups_of_non_metals_per_formula_unit": {"CH3": 8}, "dimensions_of_bonding": 0, "is_polar": false, "nearest_neighbours_Å": {"C–H": 1.09, "Ge–C": 1.94, "Al–C": 1.97, "Ge–P": 2.31}, "neighbours": {"Al": "2 C at 1.97 and 1.98 Å (117° apart) and 2 P at 2.44 and 2.45 Å [AlC₂P₂ tetrahedron, angles 89 to 117°]", "Ge1 and Ge2": "3 C at 1.94 to 1.96 Å and 1 P at 2.31 to 2.32 Å [GeC₃P tetrahedron]", "C1, C3, C5, C6, C7 and C8": "3 H at 1.09 Å and 1 Ge at 1.94 to 1.96 Å", "C2 and C4": "3 H at 1.09 to 1.10 Å and 1 Al at 1.97 to 1.98 Å", "P": "2 Ge at 2.31 and 2.32 Å and 2 Al at 2.44 and 2.45 Å", "H1, H2, H3, H4, H5, H6, H7, H8, H9, H10, H11, H12, H13, H14, H15, H16, H17, H18, H19, H20, H21, H22, H23 and H24": "1 C at 1.09 to 1.10 Å"}, "shortest_distances_of_other_pairs_Å": {"Al–Al": 3.48, "Ge–Ge": 3.73, "Al–Ge": 3.91}, "lowest_mixture_of_other_formulas": [{"formula": "CH4", "space_group": "I-43m", "share_of_atoms": 0.833, "formation_energy_eV_per_atom": -0.258, "structure_is_from": "the Materials Project"}, {"formula": "AlP", "space_group": "F-43m", "share_of_atoms": 0.056, "formation_energy_eV_per_atom": -0.729, "structure_is_from": "the Materials Project"}, {"formula": "C", "share_of_atoms": 0.056}, {"formula": "Ge", "share_of_atoms": 0.056}], "energy_above_that_mixture_meV_per_atom": 81}, "structure": {"cell": {"a": 9.038, "b": 9.502, "c": 9.503, "alpha": 78.67, "beta": 78.74, "gamma": 64.3}, "sites": [["Al", "2i", 0.0279, 0.1379, 0.0754], ["Ge", "2i", 0.1851, 0.1421, 0.6617], ["Ge", "2i", 0.2716, 0.6907, 0.2328], ["C", "2i", 0.117, 0.18, 0.4701], ["C", "2i", 0.1545, 0.686, 0.8341], ["C", "2i", 0.2234, 0.3213, 0.6892], ["C", "2i", 0.2536, 0.125, 0.0678], ["C", "2i", 0.2573, 0.4872, 0.28], ["C", "2i", 0.3236, 0.7429, 0.4009], ["C", "2i", 0.3861, 0.9488, 0.6815], ["C", "2i", 0.4463, 0.6844, 0.0747], ["P", "2i", 0.0227, 0.8809, 0.1624], ["H", "2i", -0.0098, 0.7076, 0.542], ["H", "2i", 0.1074, 0.4261, 0.6965], ["H", "2i", 0.0852, 0.0871, 0.4522], ["H", "2i", 0.1265, 0.6763, 0.7304], ["H", "2i", 0.1692, 0.575, 0.9033], ["H", "2i", 0.1673, 0.487, 0.3749], ["H", "2i", 0.217, 0.1865, 0.3871], ["H", "2i", 0.2789, 0.2966, 0.7882], ["H", "2i", 0.2492, 0.2438, 0.0564], ["H", "2i", 0.2207, 0.7704, 0.4875], ["H", "2i", 0.2214, 0.4593, 0.1895], ["H", "2i", 0.3071, 0.0623, 0.1679], ["H", "2i", 0.2743, 0.6931, 0.8142], ["H", "2i", 0.307, 0.3448, 0.5977], ["H", "2i", 0.3564, 0.8435, 0.3688], ["H", "2i", 0.342, 0.067, -0.0212], ["H", "2i", 0.3795, 0.8574, 0.6325], ["H", "2i", 0.3781, 0.3952, 0.3034], ["H", "2i", 0.404, 0.9066, 0.7948], ["H", "2i", 0.4242, 0.655, 0.9779], ["H", "2i", 0.4366, 0.4055, 0.892], ["H", "2i", 0.43, 0.642, 0.4419], ["H", "2i", 0.455, 0.7977, 0.0505], ["H", "2i", 0.4923, -0.0276, 0.6264]], "relaxed_in": "r²SCAN+rVV10", "before_relaxation": {"source": "a calculated one from the Materials Project", "space_group": "P-1", "cell": {"a": 9.433, "b": 9.928, "c": 10.046, "alpha": 76.82, "beta": 80.5, "gamma": 63.93}, "sites": [["Al", "2i", 0.0199, 0.1343, 0.0754], ["Ge", "2i", 0.1638, 0.1569, 0.6762], ["Ge", "2i", 0.2778, 0.6914, 0.2298], ["C", "2i", 0.1045, 0.1782, 0.491], ["C", "2i", 0.1597, 0.7056, 0.8377], ["C", "2i", 0.1859, 0.3415, 0.6899], ["C", "2i", 0.2302, 0.1343, 0.0766], ["C", "2i", 0.2794, 0.487, 0.2693], ["C", "2i", 0.3258, 0.7342, 0.3955], ["C", "2i", 0.3687, 0.9798, 0.7034], ["C", "2i", 0.4432, 0.6965, 0.0844], ["P", "2i", 0.03, 0.8756, 0.1556], ["H", "2i", 0.0077, 0.7224, 0.5307], ["H", "2i", 0.0745, 0.4432, 0.672], ["H", "2i", 0.0936, 0.0761, 0.4789], ["H", "2i", 0.1399, 0.7162, 0.7301], ["H", "2i", 0.1687, 0.5921, 0.8904], ["H", "2i", 0.1899, 0.4794, 0.3519], ["H", "2i", 0.1968, 0.1942, 0.4154], ["H", "2i", 0.2205, 0.3318, 0.7917], ["H", "2i", 0.2293, 0.2451, 0.0244], ["H", "2i", 0.2389, 0.7305, 0.4818], ["H", "2i", 0.2567, 0.4592, 0.1776], ["H", "2i", 0.2592, 0.118, 0.1827], ["H", "2i", 0.2752, 0.7072, 0.8387], ["H", "2i", 0.278, 0.3552, 0.6127], ["H", "2i", 0.3282, 0.8465, 0.3746], ["H", "2i", 0.3287, 0.0464, 0.027], ["H", "2i", 0.3608, 0.8763, 0.6915], ["H", "2i", 0.3965, 0.4026, 0.3018], ["H", "2i", 0.4089, 0.9626, 0.8047], ["H", "2i", 0.4233, 0.6709, 0.9905], ["H", "2i", 0.4419, 0.3899, 0.8802], ["H", "2i", 0.4432, 0.6472, 0.4248], ["H", "2i", 0.4467, 0.8083, 0.0618], ["H", "2i", 0.4567, 0.0004, 0.625]]}}, "notes_on_the_results": {"notes": ["DFT reaches this structure both by itself and after a learned potential has taken the relaxation's first steps. No distortion of lower symmetry was looked for, except any that an order of spins or orbitals brings, so the crystal may be unstable against one.", "Through its 2 C and 2 P, Al shares an edge with 1 Al, and corners with 4 Ge. Through its 3 C and 1 P, each Ge shares corners with 2 Al and 1 Ge (Ge–P–Ge 107°).", "The strongest bonds, judged by their lengths, form separate Al₂Ge₄C₁₆P₂H₄₈ groups, and the shortest contact between those is H–H at 2.24 Å. Between atoms other than H it is C–C at 3.69 Å.", "The formation energy is relative to fcc Al, diamond Ge, graphite, black P (measured enthalpies usually start from red P or else from white P, which lies higher) and H₂ molecules.", "No moments survive from a start with parallel spins.", "The band gap is indirect, from Γ to the zone-boundary point k = (0, 0.5, 0.5). The least direct gap lies at a point near k = (−0.2, 0.24, 0.11). Here k is in the reciprocal axes of the conventional cell."]}, "run_times": {"relaxation_and_ground_state": ["The learned potential PET-MAD, first guess at the structure, which DFT may not use (72 atoms): 32 s on 4 vCPUs (AMD EPYC).", "r²SCAN+rVV10 single point, 2 runs (72 atoms, 18 k-points, spin-polarised): 18 to 22 s each on 16 vCPUs (Intel Xeon).", "r²SCAN+rVV10 relaxation, 5 runs (72 atoms): from 9 s (12 k-points, 2 steps) to 62 s (18 k-points, 10 steps) on 16 vCPUs (Intel Xeon), summing to 2.3 min.", "r²SCAN+rVV10 single point with band energies, 2 runs (72 atoms, 18 k-points): 31 s (bands at 95 k-points) and 33 s (bands at 45 k-points) on 16 vCPUs (Intel Xeon).", "Together these used 67 vCPU-minutes."]}}